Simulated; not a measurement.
{"formula": "CsNpPuCl6", "space_group": "C2/c", "property": "relaxed structure and formation energy", "method": {"name": "r²SCAN+rVV10", "program": "dft", "known_error": "On compounds of Pa to Cm in our tests, with or without rVV10, it missed over 50 measured formation enthalpies by 0.07 to 0.08 eV per atom and 147 volumes by 2.2% on average."}, "notes": ["A learned potential took the relaxation's first steps, and DFT finished it. No distortion of lower symmetry was looked for, except any that an order of spins or orbitals brings, so the crystal may be unstable against one.", "The values with spin–orbit coupling rest on a further run, with no atom moved and the spins started along c. All the others leave it out. With Pa to Cm we haven't tested the coupling's effect on the formation energy against measurement, and it can differ much between functionals and between programs.", "The hull is built from a list of measured and predicted phases of these elements, in the same method. Most of those were relaxed by a learned potential and then loosely by DFT, which in a few left the potential's cell as it was.", "In our tests the cohesive energies of Th to Cm missed by up to 1 eV per atom.", "The density takes Pu's mass number as 244.", "A label such as Cl1 counts that element's sites, in the structure's order.", "Our list of phases has no other structure of this formula, so none was compared.", "A partly filled 5f shell has several states in r²SCAN, and a calculation can end in one that is up to 0.1 eV per atom above the lowest, with another gap and another ranking of the magnetic orders. An order of the 5f electrons can distort a crystal far more here than it really does: in our tests it strained a cubic one by 3.5%.", "The moments on neptunium and plutonium are the spins alone, without the orbital moment, which opposes the spin and is usually as large or larger. The real moments on neptunium and plutonium, and their order, may be quite different, or they may vanish. With five 5f electrons plutonium's real moment is about 1 μB at most, and with six it is zero, so a larger spin here doesn't mean a larger real moment.", "Neptunium and plutonium have no stable isotopes, so this crystal is radioactive.", "r²SCAN+rVV10 can choose the wrong magnetic order, or give one to a crystal that really has none."], "caution": "Some of these results are doubtful; see the notes after them.", "values": {"formation_energy_eV_per_atom": -2.357, "energy_above_hull_meV_per_atom": 93, "cohesive_energy_eV_per_atom": 4.28, "band_gap_eV": 0.42, "gap_is_direct": true, "least_direct_gap_eV": 0.42, "density_g_per_cm3": 4.14, "volume_Å3_per_atom": 36.84, "magnetic_order": "antiferromagnetic", "kind_of_order_is_decided_in_this_method": true, "net_moment_μB_per_formula_unit": 0.0, "formation_energy_with_spin_orbit_eV_per_atom": -2.295, "band_gap_with_spin_orbit_eV": 0.38, "dimensions_of_bonding": 3, "is_polar": false, "nearest_neighbours_Å": {"Np–Cl": 2.74, "Pu–Cl": 2.81, "Cs–Cl": 3.41}, "neighbours": {"Cs": "6 Cl (2 at 3.41 and 4 at 3.44 Å) [CsCl₆ octahedron]", "Np": "6 Cl (2 at 2.74, 2 at 2.77 and 2 at 2.80 Å) [NpCl₆ octahedron, angles 80 to 103°]", "Pu": "6 Cl (4 at 2.81 and 2 at 2.83 Å) [PuCl₆ octahedron, angles 79 to 106°]", "Cl1": "1 Np at 2.74 Å, 1 Pu at 2.81 Å and 1 Cs at 3.41 Å", "Cl2": "1 Np at 2.80 Å, 1 Pu at 2.81 Å and 1 Cs at 3.44 Å", "Cl3": "1 Np at 2.77 Å, 1 Pu at 2.83 Å and 1 Cs at 3.44 Å"}, "lowest_mixture_of_other_formulas": [{"formula": "Cs2NpCl5", "space_group": "Pnma", "share_of_atoms": 0.444, "formation_energy_eV_per_atom": -2.477, "structure_is_by_analogy": true}, {"formula": "Pu2Cl5", "space_group": "C2/c", "share_of_atoms": 0.389, "formation_energy_eV_per_atom": -2.505, "structure_is_from": "OQMD"}, {"formula": "NpCl3", "space_group": "P6_3/m", "share_of_atoms": 0.148, "formation_energy_eV_per_atom": -2.533, "structure_is_from": "the Materials Project"}, {"formula": "Np", "share_of_atoms": 0.018}], "energy_above_that_mixture_meV_per_atom": 93}, "structure": {"cell": {"a": 7.551, "b": 12.414, "c": 14.149, "beta": 90.01}, "sites": [["Cs", "4a", 0, 0, 0], ["Np", "4e", 0, 0.3351, 0.25], ["Pu", "4e", 0, 0.669, 0.25], ["Cl", "8f", 0.1339, 0.4987, 0.141], ["Cl", "8f", 0.1973, 0.1949, 0.1365], ["Cl", "8f", 0.2071, 0.1932, 0.6347]], "relaxed_in": "r²SCAN+rVV10", "before_relaxation": {"source": "a calculated one from the Alexandria database", "space_group": "P-31c", "cell": {"a": 7.318, "c": 15.255}, "sites": [["Cs", "2b", 0, 0, 0], ["Np", "2c", "1/3", "2/3", 0.25], ["Pu", "2d", "2/3", "1/3", 0.25], ["Cl", "12i", 0.0032, 0.3796, 0.1464]]}}, "notes_on_the_results": {"notes": ["The crystal's relaxation began in space group P-31c with 18 atoms in the primitive cell, and didn't keep that symmetry.", "Through its 6 Cl, Np shares edges with 3 Pu. Through its 6 Cl, Pu shares edges with 3 Np. That count leaves out Cs.", "The formation energy is relative to bcc Cs, α-Np, distorted δ-Pu (not its usual form, antiferromagnetic in r²SCAN+rVV10, unlike the real metal) and Cl₂ molecules.", "Its gap is called direct or indirect in the zone of the magnetic cell, which is twice as large as the crystal's primitive cell and folds its bands. r²SCAN puts the filled 5f levels of neptunium and plutonium too high and the empty ones too low, so the real gap may be much wider than r²SCAN's, as it was by 1.5 to 2 eV in our tests of three dioxides.", "Spin–orbit coupling changes the gap by at most a third, and on average narrows the direct gaps by under a third of the least one, so the bands are taken not to be inverted by it. Its band edges weren't searched for again with spin–orbit coupling, so its gap with that may be too wide."]}, "run_times": {"relaxation_and_ground_state": ["The learned potential PET-OMat, first guess at the structure, which DFT may not use (18 atoms): 11 s on 4 vCPUs (AMD EPYC).", "r²SCAN+rVV10 single point, 21 runs (spin-polarised): from 34 s (18 atoms, 48 k-points, light settings) to 17 min (36 atoms, 16 k-points, light settings) on 16 vCPUs, summing to 77 min.", "r²SCAN+rVV10 single point, 2 runs (36 atoms, 40 k-points, spin-polarised): 23 to 63 min each on 32 vCPUs (Intel Xeon).", "r²SCAN+rVV10 relaxation, 8 runs (spin-polarised): from 57 s (18 atoms, 32 k-points, 2 steps) to 38 min (36 atoms, 16 k-points, 17 steps) on 16 vCPUs, summing to 75 min.", "r²SCAN+rVV10 relaxation, 6 runs (36 atoms, spin-polarised): from 25 min (45 k-points, 2 steps) to 98 min (15 k-points, 19 steps) on 32 vCPUs (Intel Xeon), summing to 5.5 h.", "r²SCAN+rVV10 relaxation, with its SCF unconverged, 4 runs (36 atoms, spin-polarised): from 6.9 min (15 k-points) to 26 min (48 k-points) on 16 vCPUs (Intel Xeon), summing to 60 min.", "r²SCAN+rVV10 single point with band energies, stopped by an error (36 atoms, 48 k-points, bands at 80 k-points, spin-polarised): 20 min on 16 vCPUs (Intel Xeon).", "r²SCAN+rVV10 single point with band energies, 3 runs (36 atoms, spin-polarised): from 9.7 min (48 k-points, bands at 80 k-points) to 26 min (48 k-points, bands at 54 k-points) on 16 vCPUs, summing to 49 min.", "r²SCAN+rVV10 single point with band energies, with its SCF unconverged (36 atoms, 48 k-points, bands at 54 k-points, spin-polarised): 5.8 min on 16 vCPUs (AMD EPYC).", "r²SCAN+rVV10+SOC single point with band energies, with its SCF unconverged (36 atoms, 12 k-points, bands at 13 k-points): 57 min on 16 vCPUs (Intel Xeon).", "r²SCAN+rVV10+SOC single point with band energies (36 atoms, 12 k-points, bands at 13 k-points): 36 min on 16 vCPUs (AMD EPYC).", "Together these used 322 vCPU-hours."]}}